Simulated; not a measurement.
{"formula": "Sr4Hf3SnO12", "space_group": "P-1", "property": "large polarons", "method": {"name": "r²SCAN, by Fröhlich's model and Feynman's solution of it, from the band masses, the Born charges and the vibrations at Γ", "program": "dft", "known_error": "In our tests on six simple semiconductors and halides, the electrons' coupling lay within 20% of the value that follows from measurements in five (listed by Devreese, arXiv:cond-mat/0004497) and was half of it in CuCl (whose measured phonon we took from memory), and holes, edges of d or f bands and compounds of Pb, Bi or Po weren't tested."}, "notes": ["Spin–orbit coupling is left out. Where an edge is made of the levels of Hf or Sn, other than s levels, it can change that carrier's mass severalfold, and the other values change with the mass.", "Masses are in electron masses, at the polar phonons' energy from each band edge, and α is the Fröhlich coupling. The model leaves out short-range forces, which can trap a carrier whatever its α.", "The remaining notes are on the crystal's structure and ground state.", "The gap in r²SCAN is typically 20 to 30% too narrow, by our tests."], "structure": {"cell": {"a": 5.757, "b": 5.779, "c": 8.146, "alpha": 90.03, "beta": 90.02, "gamma": 90.03}, "sites": [["Sr", "2i", 0.0061, 0.5249, 0.2511], ["Sr", "2i", 0.4955, 0.0256, 0.2514], ["Hf", "1a", 0, 0, 0], ["Hf", "1b", 0, 0, 0.5], ["Hf", "1e", 0.5, 0.5, 0], ["Sn", "1h", 0.5, 0.5, 0.5], ["O", "2i", 0.0668, 0.0145, 0.7498], ["O", "2i", 0.215, 0.285, 0.035], ["O", "2i", 0.2227, 0.2787, 0.4638], ["O", "2i", 0.2792, 0.7775, 0.4647], ["O", "2i", 0.2851, 0.7848, 0.0346], ["O", "2i", 0.4323, 0.5134, 0.749]], "relaxed_in": "r²SCAN", "starting_structure": "a guess, made by putting other elements into another crystal's structure, and relaxing or resizing it with learned potentials"}, "values": {"electron_frohlich_coupling": 2.03, "electron_polaron_binding_meV": 141, "electron_polaron_mass_m_e": 0.67, "hole_frohlich_coupling": null, "hole_polaron_binding_meV": null, "hole_polaron_mass_m_e": null, "mean_longitudinal_polar_phonon_meV": 68}, "ground_state": {"method": "r²SCAN", "program": "dft", "energy_above_hull_meV_per_atom": 0, "magnetic_order": "none"}, "notes_on_the_results": {"notes": ["ε∞ is 4.01 and ε₀ is 24.7, and 1/ε∞ − 1/ε₀, as a mean over directions, is 0.209. The longitudinal polar modes that screen most lie between 50 and 89 meV.", "Electrons: the conductivity mass is 0.45, and α uses ⟨√m⟩² = 0.45. Summed over the polar modes, α is 2.03, and with a mean phonon of 68 meV the length √(ħ/2mω) is 11.2 Å. The polaron is bound by 141 meV, and its mass is 0.67.", "Holes: the conductivity mass is 3.9, and α uses ⟨√m⟩² = 4.8. Summed over the polar modes, α is 6.62, and with a mean phonon of 68 meV the length √(ħ/2mω) is 3.4 Å. The polaron is bound by 511 meV, and its mass is 58. By direction and band, the masses run from about 3.0 to 13 or more, so one mass stands for them only roughly. The polaron's binding and mass are unsure, since so strongly coupled a carrier may well trap itself and hop, which a large polaron's model doesn't describe. None of these numbers for the holes counts as a value, since in r²SCAN another valley, or a flat stretch of the band, lies within 0.05 eV of their edge, and the model leaves that out."]}, "run_times": {"this_property": ["r²SCAN DFPT Γ-point phonons, permittivity and Born charges with their ground state (20 atoms, 36 k-points, further k-points of its own for the field's response): 65 s on 16 vCPUs (AMD EPYC).", "r²SCAN single point with band energies, 5 runs (20 atoms, 36 k-points): from 8 s (bands at 22 k-points) to 17 s (bands at 189 k-points) on 16 vCPUs (AMD EPYC), summing to 58 s.", "Together these used 33 vCPU-minutes."]}}